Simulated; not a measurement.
{"formula": "Hf4TlInC2", "space_group": "P-6m2", "property": "orbital make-up of the electronic states", "method": {"name": "r²SCAN, with Löwdin's projections of the states", "program": "our DFT code", "known_error": "In our tests on 61 crystals, our DFT code and VASP agreed within 0.05 eV on a centre and 1 point on a share nine times in ten, but another choice of orbitals often changes a share by 10 to 60% of itself, and typically moves a centre by 0.1 eV, or by 0.3 for an early metal's d and 0.7 for a metal's p."}, "notes": ["Our DFT code projects the states on free atoms' orbitals, made orthogonal by Löwdin's method, and our own script averages over energy, so counts and shares are approximate.", "A shell's centre is the mean energy of the middle 80% of its filled states, over all its element's atoms, and its marks are the means around their 10% and 90% points. Its count includes its share of the bonds, so a formally empty shell has one too.", "Energies are from the Fermi level, and states are counted down to −17 eV. A shell may have gaps between its marks, so its centre is a mean and needn't be a level. Weight in a distant band can pull a mark far out, and the centre too.", "Densities of states are of both spins, and are converged to about 5%, except beside narrow peaks and in dips. Those at the Fermi level are averaged over about 0.1 eV, so beside a steep edge they take in its tail.", "The rest of the states lies in shells that aren't named, such as most elements' outer s, or in no orbital, as between the atoms. Most metals' empty p shells aren't projected on, so their neighbours' counts and shares take in part of that weight.", "These states are calculated without spin–orbit coupling, which would split Hf 5d, In 5p and Tl 6p."], "values": {"filled_shells": {"Hf 5d": {"electrons_per_atom": 2.9, "centre_eV": null, "lower_mark_eV": null, "upper_mark_eV": -0.6}, "Tl 6s": {"electrons_per_atom": 1.3, "centre_eV": -6.63, "lower_mark_eV": -9.2, "upper_mark_eV": -3.3}, "Tl 6p": {"electrons_per_atom": 2.2, "centre_eV": -2.61, "lower_mark_eV": null, "upper_mark_eV": -0.8}, "In 5s": {"electrons_per_atom": 1.1, "centre_eV": -5.42, "lower_mark_eV": -8.0, "upper_mark_eV": -2.3}, "In 5p": {"electrons_per_atom": 2.2, "centre_eV": -2.54, "lower_mark_eV": -6.7, "upper_mark_eV": -0.8}, "C 2p": {"electrons_per_atom": 3.3, "centre_eV": -3.68, "lower_mark_eV": -5.2, "upper_mark_eV": -2.5}}, "states_at_the_fermi_level_per_eV_per_atom": 0.23, "mean_states_per_eV_per_atom_in_ranges_from_the_fermi_level": {"−1.5 to 0 eV": 0.51, "−0.3 to 0 eV": 0.27, "0 to 0.3 eV": 0.21, "0 to 1.5 eV": 0.32}, "shares_at_the_fermi_level_percent": {"Hf 5d": 78, "Tl 6p": 6, "In 5p": 6, "C 2p": 3, "Tl 6s": 2, "In 5s": 2, "the rest": 4}, "states_at_the_fermi_level_per_eV_per_atom_of_its_element": {"Hf 5d": 0.36, "Tl 6s": 0.03, "Tl 6p": 0.11, "In 5s": 0.029, "In 5p": 0.11, "C 2p": 0.029}}, "structure": {"cell": {"a": 3.324, "c": 14.77}, "sites": [["Hf", "2g", 0, 0, 0.3325], ["Hf", "2h", "1/3", "2/3", 0.1683], ["Tl", "1a", 0, 0, 0], ["In", "1d", "1/3", "2/3", 0.5], ["C", "2i", "2/3", "1/3", 0.2498]], "relaxed_in": "r²SCAN", "starting_structure": "a calculated one from the Open Quantum Materials Database"}, "ground_state": {"method": "r²SCAN", "program": "our DFT code", "energy_above_hull_meV_per_atom": 0, "magnetic_order": "none"}, "notes_on_the_results": {"notes": ["Part of Hf 5d lies far down, among the s bands, which pull its lower mark down to −8.2 eV, and can pull its centre too, which comes out at −2.81 eV, so neither is given as a value.", "Part of Tl 6p lies far down, among the s bands, which pull its lower mark down to −7.8 eV, so that isn't given as a value.", "Within 1.5 eV of the Fermi level the density of states, per eV and atom and averaged over about 0.1 eV, is highest (0.93) at the lower end of that range. Within 1.5 eV of the Fermi level it is lowest (0.20) at +0.25 eV."]}, "run_times": {"this_property": ["Our DFT code, r²SCAN single point with density of states (8 atoms, 432 k-points, 2,645-point k-mesh for the density of states): 95 s on 4 vCPUs (Intel Xeon)."]}}